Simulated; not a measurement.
{"formula": "C14H12Cl2N2", "space_group": "P2_1/c", "property": "refractive index and optical absorption", "method": {"name": "r²SCAN+rVV10 by independent particles, moved to HSE06's gap, without excitons, local fields, phonons or spin–orbit coupling", "program": "dft", "known_error": "In our tests on three crystals of molecules or rare-gas atoms the refractive index was 6 to 9% too high, partly because their relaxed cells are denser than the measured ones."}, "notes": ["Local fields, which are strong in a molecule or a molecular ion, would lower the index most along its bonds, and can halve the birefringence.", "The onsets rest on HSE06's gap, which is too narrow in such crystals, and leave out excitons, which lower a real edge and so take back much of that error, or reverse it. In our two tests, that gap lay 0.3 and 0.4 eV above the measured edge of absorption.", "Coordinates of k are in the reciprocal axes of the conventional cell.", "The remaining notes are on the crystal's structure and ground state.", "In a crystal of molecules, the gap in r²SCAN+rVV10 was typically 35 to 45% narrower than by G₀W₀ in our tests."], "structure": {"cell": {"a": 7.661, "b": 5.641, "c": 15.488, "beta": 116.29}, "sites": [["C", "4e", 0.115, 0.0836, 0.1765], ["C", "4e", 0.1388, 0.1805, 0.099], ["C", "4e", 0.1874, 0.197, 0.2645], ["C", "4e", 0.2452, 0.1081, 0.615], ["C", "4e", 0.2865, 0.0869, 0.7788], ["C", "4e", 0.3154, -0.0079, 0.7029], ["C", "4e", 0.3664, 0.5366, 0.3739], ["H", "4e", 0.0392, 0.5838, 0.6651], ["H", "4e", 0.1676, 0.1183, 0.3236], ["H", "4e", 0.351, 0.7286, 0.3646], ["H", "4e", 0.2948, 0.0225, 0.9173], ["H", "4e", 0.394, 0.6732, 0.2124], ["H", "4e", 0.5221, 0.4998, 0.4148], ["N", "4e", 0.065, 0.0769, 0.0077], ["Cl", "4e", 0.2896, 0.5155, 0.0243]], "relaxed_in": "r²SCAN+rVV10", "starting_structure": "a measured one from the Crystallography Open Database"}, "values": {"refractive_index_at_long_wavelengths": 1.94, "electronic_permittivity": 3.76, "refractive_index_at_589_nm": 2.09, "refractive_index_at_589_nm_by_polarisation": {"along a": 1.76, "along b": 2.09, "perpendicular to the ab plane": 2.38}, "birefringence_at_long_wavelengths": 0.442, "birefringence_at_589_nm": 0.625, "abbe_number": 5.7, "onset_of_direct_absorption_at_1_per_μm_eV": 2.97, "onset_above_band_gap_eV": 0.04, "onset_of_direct_absorption_at_10_per_μm_eV": 3.1, "direct_absorption_at_589_nm_per_μm": 0, "efficiency_of_an_ideal_solar_cell_0.5_μm_thick_by_direct_absorption_percent": 4.8}, "ground_state": {"method": "r²SCAN+rVV10", "program": "dft", "energy_above_hull_meV_per_atom": 314, "magnetic_order": "none"}, "notes_on_the_results": {"notes": ["Every transition is moved up by 0.84 eV, which makes the least direct gap 2.97 eV, as in HSE06. The band gap in HSE06 is 2.93 eV, and without phonons nothing is absorbed between the two.", "The transition across r²SCAN+rVV10's least direct gap, at a point near k = (0.03, 0.38, −0.03), is weak: its Kane energy 2|p|²/m is 0.03 eV, as a mean over polarisations. The first transition at that point whose mean Kane energy is 1 eV or more lies 0.21 eV higher.", "Some polarisation reaches 1 per μm at 2.97 eV, and at 3.13 eV all of them do, a spread of 0.16 eV. The first polarisation lies nearly perpendicular to the ab plane and the last at 13° from a, 84° apart.", "Up to 10 eV, the mean ε₂, smoothed by 0.1 eV, has peaks of 7.1 at 3.3 eV, 1.9 at 5.1 eV, 3.2 at 5.8 eV and 4.3 at 6.3 eV.", "Sunlight (AM1.5G) offers 2.3 mA/cm² above the band gap of 2.93 eV, of which a film 500 nm thick on a mirror, with no reflection at its front, absorbs 2.0. With only the radiative loss of a perfect absorber with that gap, a film's efficiency would be 4.8%.", "The remaining notes are on the crystal's structure and ground state.", "Its volume ends 8% smaller than in the measured structure from which it began. The calculation leaves out thermal and zero-point expansion."]}, "run_times": {"this_property": ["HSE06 single point with band energies (60 atoms, 18 k-points, bands at 9 k-points): 34 s on 32 vCPUs (Intel Xeon).", "r²SCAN+rVV10 single point with independent-particle optics (60 atoms, 32 k-points, 16-point k-mesh for the optics, 237 bands, k·p interpolation between the k-points): 91 s on 16 vCPUs (Intel Xeon).", "r²SCAN+rVV10 single point with independent-particle optics (60 atoms, 32 k-points, 1 k-point for the optics, 78 empty bands): 22 s on 16 vCPUs (Intel Xeon).", "Together these used 48 vCPU-minutes."]}}